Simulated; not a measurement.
{"formula": "Mo3Rh2Ir3", "space_group": "Immm", "property": "optical response and colour of a metal", "method": {"name": "r²SCAN", "program": "dft", "known_error": "In our tests on 21 metals, its reflectance near 633 nm missed the measured one by 4 percentage points in the median, but by 19 to 28 in copper, TiN and AuAl₂, and in an earlier test by 38 in VN."}, "notes": ["The spectrum is that of independent particles, without local fields or spin–orbit coupling. The free electrons' damping isn't calculated, but taken as 0.1 eV. The transitions between bands are smeared by 0.1 eV, and their lifetimes, which would smooth peaks and dips, are left out.", "A reflectance is a flat surface's at normal incidence, and the colour is that of its mirror reflection in daylight. They and ε are means over polarisations. The film is free-standing and has that mean ε, and the sunlight is AM1.5G. The sphere is far smaller than the wavelength, and a value for a range is a mean over photon energy.", "The lowest plasmon is taken as the first energy at which ε₁ rises through zero with an ε₂ under 2, or under 5 if that zero is sharp."], "values": {"unscreened_plasma_energy_of_free_electrons_eV": 5.77, "least_unscreened_plasma_energy_over_polarisations_eV": 4.91, "polarisation_of_plasmon_and_onset": "along b", "lowest_plasmon_eV": null, "interband_onset_eV": null, "reflectance_percent": {"450 nm": 67, "550 nm": 70, "633 nm": 69, "650 nm": 69}, "permittivity_at_633_nm": {"ε1": -7.3, "ε2": 49}, "interband_ε2": {"0.5 eV": 105, "0.75 eV": 78, "1 eV": 65, "1.25 eV": 61, "1.5 eV": 61, "2 eV": 48, "3 eV": 29, "5 eV": 9.3}, "plasmonic_quality_−ε1/ε2_at_633_nm": 0.15, "colour_CIELAB": {"L*": 87, "a*": -1, "b*": 2, "C*": 2}, "sunlight_absorbed_by_an_opaque_piece_percent": 29, "daylight_through_a_10_nm_film_percent": 8, "width_of_hyperbolic_range_eV": 0.0, "absorption_of_a_small_sphere_in_water_um2_per_um3": {"400 to 700 nm": 7.0, "700 to 1350 nm": 2.3}, "mean_interband_ε2_from_800_to_2500_nm": 71}, "structure": {"cell": {"a": 3.867, "b": 3.874, "c": 15.474}, "sites": [["Mo", "2a", 0, 0, 0], ["Mo", "4j", 0.5, 0, 0.3728], ["Rh", "4i", 0, 0, 0.2514], ["Ir", "2c", 0.5, 0.5, 0], ["Ir", "4j", 0.5, 0, 0.124]], "relaxed_in": "r²SCAN", "starting_structure": "a calculated one from the Alexandria database"}, "ground_state": {"method": "r²SCAN", "program": "dft", "energy_above_hull_meV_per_atom": 63, "magnetic_order": "none"}, "notes_on_the_results": {"notes": ["The free electrons' plasma energy is 5.77 eV (5.8 along a, 6.5 along b and 4.9 along c). The plasmon is given for light polarised along b, where the crystal conducts best. That polarisation's ε₁ first rises through zero at 10.16 eV, but with an ε₂ of 2.8 that is too damped to count as a plasmon. With such a loss a zero counts only if its width is under a fifth of its energy, and this one's width is more than that energy. That polarisation has no plasmon up to 24 eV.", "For light polarised along b, the ε₂ of the transitions between bands is already over 1 at 0.3 eV, the lowest energy that is looked at, so no onset is given.", "At 633 nm, depending on the polarisation, it reflects 67% along a, 68% along b and 72% along c, a contrast of 4 points by the unrounded values.", "The absorption of a small sphere of it in water has no strong, clear peak between 0.5 and 5 eV, but rises to 37 μm² per μm³ by 5 eV. The sphere's plasmon needs ε₁ near −3.5 and a small ε₂.", "From 1.02 eV to 1.65 eV, ε₁ is negative for one polarisation and positive for another. But to count as hyperbolic it has to be larger in size than ε₂ in both, and no such range is 0.05 eV wide. Within that stretch it comes nearest at 1.36 eV, where ε is 8.7 + 53i along a, −10 + 62i along b and 7.2 + 69i along c."]}, "run_times": {"this_property": ["r²SCAN single point with independent-particle optics (8 atoms, 512 k-points, 143 bands, k·p interpolation between the k-points): 2.6 min on 4 vCPUs (Intel Xeon)."]}}